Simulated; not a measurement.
{"formula": "K3Y2AcSe6", "space_group": "C2/m", "property": "electric field gradients and quadrupole couplings", "method": {"name": "r²SCAN+rVV10", "program": "dft", "known_error": "In our tests on 74 crystals, 83 quadrupole couplings of various elements lay typically 10% from the measured ones, and within 25% four times in five, though small ones can be far off."}, "notes": ["The gradients are for atoms at rest. Vzz is the tensor's principal value of largest size. A coupling is the size of eQVzz/h, for the isotope's tabulated quadrupole moment Q (Stone, IAEA, INDC(NDS)-0833, 2021). A site's number counts its element's sites in the structure's order.", "We haven't compared a gradient at Ac with measurement, so the known error doesn't cover it.", "The values leave out spin–orbit coupling.", "The remaining notes are on the crystal's structure and ground state.", "The gap in r²SCAN+rVV10 is typically 20 to 30% too narrow, by our tests.", "With spin–orbit coupling a gap in r²SCAN+rVV10 is usually too narrow, so it needn't be nearer the real one than the gap without."], "values": {"sites": {"K1": {"Vzz_1e21_V_per_m2": -1.6, "asymmetry": 0.08, "Vzz_axis": "at 22° to its shortest bond (to Se)", "isotope": "39K", "quadrupole_coupling_size_MHz": 2.33, "highest_NQR_line_MHz": 1.17}, "K2": {"Vzz_1e21_V_per_m2": -1.27, "asymmetry": 0.29, "Vzz_axis": "at 42° to its shortest bond (to Se)", "isotope": "39K", "quadrupole_coupling_size_MHz": 1.85, "highest_NQR_line_MHz": 0.938}, "Y": {"Vzz_1e21_V_per_m2": 0.98, "asymmetry": 0.02}, "Ac": {"Vzz_1e21_V_per_m2": 13.4, "asymmetry": 0.01}, "Se1": {"Vzz_1e21_V_per_m2": -3.4, "asymmetry": 0.11}, "Se2": {"Vzz_1e21_V_per_m2": -3.32, "asymmetry": 0.18}}}, "structure": {"cell": {"a": 7.458, "b": 12.923, "c": 7.97, "beta": 108.29}, "sites": [["K", "2a", 0, 0, 0], ["K", "4g", 0, 0.3367, 0], ["Y", "4h", 0, 0.167, 0.5], ["Ac", "2d", 0, 0.5, 0.5], ["Se", "4i", 0.2186, 0, 0.7117], ["Se", "8j", 0.2472, 0.3238, 0.7121]], "relaxed_in": "r²SCAN+rVV10", "starting_structure": "a calculated one from the Alexandria database"}, "ground_state": {"method": "r²SCAN+rVV10", "program": "dft", "energy_above_hull_meV_per_atom": 15, "magnetic_order": "none"}, "run_times": {"this_property": ["r²SCAN+rVV10 single point with electric field gradients (12 atoms, 108 k-points): 8 s on 16 vCPUs (AMD EPYC)."]}}